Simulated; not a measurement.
{"formula": "Ba3V2Se3S4", "space_group": "P6_3", "property": "piezoelectric response", "method": {"name": "r²SCAN+rVV10, from the Berry phases and stresses of strained cells, the Born charges and the vibrations at Γ, at 0 K, with those charges from Berry phases, and with the electronic permittivity in PBEsol+U (U = 2.4 eV on V), in its magnetic order and averaged over that order's domains", "program": "dft", "known_error": "In our tests of r²SCAN on three crystals like wurtzite, d₃₃ was 2 to 20% from the measured one, and a soft crystal's coefficients, or those whose electrons' and atoms' parts largely cancel, can be much further off; none of those tests was on a magnet."}, "notes": ["The coefficients are the independent ones of one structural domain, in Voigt's notation, with x along a and y in the plane of a and b. e is for a held strain, and d for a free crystal. Both change sign in the inverted crystal.", "The remaining notes are on the crystal's structure and ground state.", "r²SCAN+rVV10 can choose the wrong magnetic order, or give one to a crystal that really has none."], "caution": "The crystal's structure or ground state is in some doubt; see the notes after the results.", "structure": {"cell": {"a": 11.228, "c": 5.971}, "sites": [["Ba", "6c", 0.1482, 0.3643, 0], ["V", "2a", 0, 0, 0.2316], ["V", "2b", "1/3", "2/3", 0.5388], ["Se", "6c", 0.112, 0.577, 0.6578], ["S", "2b", "1/3", "2/3", 0.1836], ["S", "6c", 0.0808, 0.2015, 0.481]], "relaxed_in": "r²SCAN+rVV10", "starting_structure": "a guess, made by putting other elements into another crystal's structure, and relaxing or resizing it with learned potentials"}, "values": {"largest_longitudinal_e_C_per_m2": 0.33, "largest_longitudinal_d_pC_per_N": 11.7, "largest_shear_d_pC_per_N": 16.2, "size_of_hydrostatic_d_pC_per_N": 3.9, "largest_longitudinal_g_mV_m_per_N": 69.2, "largest_thickness_coupling_k2_percent": 1.1, "largest_shear_thickness_coupling_k2_percent": 3.2, "largest_clamped_film_e31f_C_per_m2": 0.45, "largest_harvesting_figure_GPa": 1.3, "e_C_per_m2": {"e14": -0.01, "e15": -0.12, "e31": -0.32, "e33": 0.33}, "d_pC_per_N": {"d14": -0.5, "d15": -6.0, "d31": -7.8, "d33": 11.7}, "elastic_constants_GPa": {"C11": 50.2, "C12": 29.6, "C13": 25.8, "C33": 62.6, "C44": 20.4}}, "ground_state": {"method": "r²SCAN+rVV10", "program": "dft", "energy_above_hull_meV_per_atom": 0, "magnetic_order": "ferromagnetic", "kind_of_order_is_decided_in_this_method": false}, "notes_on_the_results": {"notes": ["Perturbation theory here doesn't take r²SCAN with spin, so the electronic permittivity, on which k² and g rest in part, is PBEsol+U's. HSE06 gave no electronic permittivity. The electrons, or their response, did not reach self-consistency. So PBEsol stood in for HSE06, with a U of 2.4 eV on V. In our tests PBEsol+U's value was 8 to 34% above HSE06's in seven magnets, and 81% in one with a narrow gap, so it doesn't compare well with another crystal's in HSE06.", "The longitudinal e is largest in size along c, at +0.33 C/m². Of that, +0.34 comes from the electrons with the atoms held, and −0.01 from the atoms' shifts.", "A plate's most nearly longitudinal thickness vibration has a coupling k² of up to 1.1%, with the plate's normal along c. Along it, the static permittivity with the cell held is 18.1, and the stiffness against stretching is 63 GPa. A shear thickness vibration's k² is up to 3.2%, with the normal along any direction 36° from c. Its motion is along (x, y, z) = (0.83, −0.01, −0.56) if the normal lies between x and z, with an e of 0.27 C/m² in size and a stiffness at zero field of 15.7 GPa. The static permittivity along that normal is 16.2.", "In a film that its substrate holds in the plane, the transverse coefficient e₃₁,f, which is the charge on its faces for a stretch in the plane, is up to 0.45 C/m² in size, with the film's normal along c. With that normal, e₃₁,f is −0.45 C/m² for any stretch in the plane. Of the −0.45, −0.27 comes from the electrons with the atoms held, and −0.18 from the atoms' shifts, to which the vibration at 35 cm⁻¹ (75% Ba and 19% Se, by kinetic energy) gives −0.23. The harvesting figure e₃₁,f²/ε is up to 1.3 GPa, with the normal along c, where the film's relative permittivity is 18.3.", "In size, the largest longitudinal d is 11.7 pC/N, along c. The largest voltage coefficient g of a plate with electrodes on its faces, which is d over the free crystal's permittivity, both along its normal, is 69.2 mV m/N, along c. The largest shear coefficient of any cut is 16.2 pC/N in size, with the field along any direction 33° from c, and the shear in a plane that contains the field. The hydrostatic coefficient, which is the polarisation that an equal pressure on all sides gives, is 3.9 pC/N in size. For a field along the polar axis, in whichever sense gives the larger result, the least of the three principal strain coefficients is −8.5 pC/N.", "A comparison in PBEsol, with a U of 2.4 eV on V, without dispersion forces, on the crystal relaxed again, gave no result. Under a small strain the magnetic atoms' orbitals changed their filling, so the response couldn't be followed. That relaxation, and any run in PBEsol with phonons or Berry phases, count in this record's times, but not in its values.", "The remaining notes are on the crystal's structure and ground state.", "The magnetic order is undecided, since the lowest states are too close to rank with confidence.", "A distortion to a lower symmetry shifts atoms by up to 0.02 Å, which is averaged out in the structure that is given.", "Calculated moments can open a gap as narrow as this crystal's in one that is really a metal, as r²SCAN's do in TaSe₂, though a real gap may also be wider."]}, "run_times": {"this_property": ["r²SCAN+rVV10 finite-difference Γ-point phonons with their ground state (24 atoms, 64 k-points, spin-polarised): 1.8 h on 16 vCPUs (Intel Xeon).", "r²SCAN+rVV10 single point with Berry-phase polarisation, 82 runs (24 atoms, spin-polarised): from 1.7 min to 9.4 min (both of those: 112 k-points) on 16 vCPUs, summing to 6.9 h.", "HSE06 single point (24 atoms, 12 k-points, spin-polarised): 4.6 min on 16 vCPUs (Intel Xeon).", "HSE06 DFPT permittivity and Born charges with their ground state, stopped by an error, 2 runs (24 atoms, 12 k-points, spin-polarised): 23 to 47 min each on 32 vCPUs.", "PBEsol+U single point, 5 runs (24 atoms, spin-polarised): from 29 s (12 k-points, light settings) to 94 s (16 k-points) on 4 vCPUs (Intel Xeon), summing to 4.3 min.", "PBEsol+U single point, 5 runs (24 atoms, spin-polarised): from 27 s (16 k-points) to 3.6 min (96 k-points) on 16 vCPUs (Intel Xeon), summing to 7.0 min.", "PBEsol+U search for the lowest filling of the orbitals (24 atoms, 9 k-points, spin-polarised, light settings): 8.6 min on 16 vCPUs (Intel Xeon).", "PBEsol+U search for the lowest filling of the orbitals, 3 runs (24 atoms, spin-polarised, light settings): from 87 s (9 k-points) to 22 min (8 k-points) on 4 vCPUs (Intel Xeon), summing to 25 min.", "PBEsol+U single point with band energies, 5 runs (24 atoms, spin-polarised): from 72 s (80 k-points, bands at 46 k-points) to 9.4 min (64 k-points, bands at 140 k-points) on 16 vCPUs, summing to 19 min.", "PBEsol+U DFPT permittivity and Born charges with their ground state (24 atoms, 48 k-points, spin-polarised): 59 min on 32 vCPUs (Intel Xeon).", "PBEsol+U relaxation, 3 runs (24 atoms, spin-polarised): from 62 s (80 k-points, 2 steps) to 2.7 min (32 k-points, 7 steps) on 16 vCPUs, summing to 5.5 min.", "PBEsol+U DFPT Γ-point phonons, permittivity and Born charges with their ground state (24 atoms, 48 k-points, 288-point k-mesh for the field's response in a reduced basis, spin-polarised): 3.2 h on 32 vCPUs (Intel Xeon).", "PBEsol+U single point with Berry-phase polarisation, 3 runs (24 atoms, 128 k-points, spin-polarised): 98 s to 4.9 min each on 16 vCPUs, summing to 11 min.", "Together these used 327 vCPU-hours."]}}